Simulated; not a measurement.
{"film": "Ru", "face": "Ru(10-11)", "precursor": "Ru(dmbd)(CO)3", "co_reactants": ["H2O"], "abbreviations": {"dmbd": "2,3-dimethylbutadiene, C6H10"}, "about": "A calculated cycle of thermal atomic layer deposition (ALD), in growth on one face of the film itself, so it says nothing of nucleation on another material. Its values are calculated, and use a measurement only where they say so. The precursor and the process may never have been tried, and volatility wasn't calculated. * marks an adsorbed species, (g) a gas and (s) a solid. Formulas show which atoms are joined, and no multiple bonds.", "caveat": "In rev-vdW-DF2's tests of this slab with Cl, CO and an adatom, a finer k-mesh than the energies' moved an energy of adsorption by up to 0.02 eV (1.0%), a wider cell (where the site was the same) by 0.008 eV (0.4%), and more held layers by 0.09 eV (4.8%), where the percentages are of those energies' mean size.", "series": ["Thermal ALD on Ru(10-11) with H2O, in which the metal's precursor changes", "Thermal ALD on Ru(10-11) from Ru(dmbd)(CO)3, in which the co-reactant changes", "Thermal ALD from Ru(dmbd)(CO)3 and H2O, in which the film or its face changes"], "conditions": "Ru(dmbd)(CO)3 at 10 Pa for 2 s, then H2O at 100 Pa for 10 s, each followed by 5 s in vacuum.", "method": {"slab": "The slab was cut from the crystal at rev-vdW-DF2's lattice (a = 2.711, c = 4.276 Å), and is 6.5 Å thick, with its lowest 50% of atoms held. In rev-vdW-DF2 its surface energy is 10% above that of the lowest face that was tried, (0001).", "dft": "Plane-wave PAW DFT in our DFT code. Each adsorbed fragment and each step was calculated alone on a slab about 11 to 14 Å wide. Learned potentials proposed poses and paths, and rev-vdW-DF2 gave the structures and the adsorbates' harmonic vibrations. r²SCAN+rVV10, optB88-vdW and RPBE are single points on those. optB88-vdW is close kin to rev-vdW-DF2, so their agreement shows little. RPBE has no dispersion, and can leave a molecule unbound on those structures, which acts as a false barrier to its landing, so its kinetics means little for bulky precursors.", "network": "The steps were listed by rule: the loss of each ligand, the scissions of small fragments, chosen transfers of H and of ligands, and the ways to volatile products. A step outside that list may be faster. A metal complex or silane that any of our cycles doses is taken only in the pose in which it lands, even where a step makes it on the face. Some have a form that is lower by 0.2 to about 2 eV, so such a step can be far too slow. A larger ligand breaks down only by the one or two routes that a rough search with the learned potential PET-MAD found easiest, and takes H in one order. That choice matters: for one Ru precursor, adding other cycles' carbon fragments cut the growth 7 to 600 times, and the precursor's own deposition thousands of times.", "rates": "Harmonic transition-state theory, on the adsorbates' own modes less a saddle's lowest, with those under 50 cm⁻¹ raised to that, and ideal gases with their full entropy. There's no tunnelling, and equivalent paths count once. Diffusion and a molecule's landing in its adsorbed state are assumed to have no barrier. An atom joins or leaves a solid, with no barrier, as a bare adatom. On a flat face a lone one usually lies well above the solid, so the last ligand may leave more easily at a real step or island. A metal atom can also do so with one of the face's O, as at a kink, and in a further run with one halogen. Either can give etching, which may or may not be real. Where DFT's layers of a compound film's own elements, or of Al or Zn, gather into islands, atoms also pass straight between those and the solids, which can speed etching as well as growth, though a step's values are a lone adatom's. Other atoms first have to leave theirs.", "simulation": "Our own mean-field rate equations, with 15 sites a nm² and nothing fitted to measurements, ran from the clean face for up to 100 cycles. Residues can go on building up for thousands, so even a growth that isn't marked as still changing may later fall, or stop. By-products never return, one with a metal, Si or B but no C or H leaves no faster than its vapour pressure in that functional allows (where it isn't also a reactant, and the calculated solids and 100 Pa of O2 can make it up; RPBE's is often many powers of ten above the others', and can give false etching), and the face keeps its structure. In a cycle, residues stay on top and block the face, and a solid that their chemical potentials favour is only noted. The precursor was also run by itself, on the steps that all its cycles on this face share, and once more with its metal's carbides, nitrides, oxides and phosphides free to grow and one atomic layer of the film within reach. Any carbon of its own can also become graphite, with no barrier, in a third such run, and in no other. In those three its own O, and its N except on a nitride, are crowded as its other fragments are. No other solid has a surface of its own, so the model can miss the growth of an oxide that ends a real window. The cycles ended sooner only where they repeated exactly, or were very slow to integrate. Any others are marked as still changing if their deposit varied by over 5% plus 0.005 atoms a nm² in the last 30, unless they swing. A swing's mean can depend on the time steps. Bare foreign adatoms that are under 1e-20 a site name no solid, unless the face also holds islands of them, or bare carbon chains.", "crowding": "A fragment's binding weakens as in DFT's layers of it, or of one with the same two or more atoms other than H, and steeply beyond the densest, which a small cell can make too sharp for a large ligand. Any other, and NH3, is raised by the layer's spreading pressure times its van der Waals footprint, and if it's volatile by at most its binding. Any attraction in DFT's layers is left out, unless single atoms gather into islands. A gas with a calculated vapour pressure counts as volatile above 1e-4 Pa, a sharp switch that can itself start or stop the growth. Only this cycle's own layers lend their curves, so another cycle on this face may crowd the same fragment differently. A molecule that may lie on top of the layer takes almost no room, so one that evaporates slowly can pile up past a layer. A metal complex's saddle is raised as its reactants are, and any other by the mean of its two sides. There are no hydrogen bonds between unlike species, so NH3 and H2O are hindered too much. In 5678 of our rev-vdW-DF2 calculations of a fragment or a saddle in a layer of another, made after this rule was chosen, the mean rise was 0.52 eV, and 0.80 eV by this rule, whose mean error was 0.50 eV (77% of the rises' mean size). 40% of those layers were of O, CO, Cl or F, and 75% on pure metals. A full layer can jam, since a step's products need their whole size in it, which can give a false lack of growth. Growth can be very sensitive to those sizes: making one residue 7% smaller cut one cycle's a hundredfold, and giving fragments that differ only in H their own sizes, in place of one, moved some onsets by over 200 K, in several functionals alike. The model also assumes that H crowds only H, that bare metal atoms crowd only each other, that a co-reactant's own O, N, halogen, Si, B, Al or Zn species crowd only each other (but for O beside a halide or oxide precursor), and that all the rest crowd each other. In DFT's layers those groups do crowd each other. The assumption stands in for a real layer's defects and for reactions on top of it, so the groups' amounts can add up to more than a real face holds. One further run has a single group. Where a layer was calculated in two cells, and its lone fragment binds more strongly in the wider one than in the narrower, that gain is left out, as is any smaller repulsion."}, "checks_against_measurements": ["This model missed our pass mark against published processes (70% of each outcome right, and temperatures within 50 K, better than guessing their median and 75% in order). So did an earlier version, whose cases guided its changes. It ran at its own doses, on flat faces, and is fitted to no case, but wasn't built blind to any. Growth counted, self-limited or not, at any temperature that the paper tried, unless one foreign solid stayed favoured. The figures are rev-vdW-DF2's. Its new cases are too few for a pass. Of 6 processes that grew the metal, it grew it in 3, but all of those are just old cases with one more dose. In 6 that grew an oxide or a nitride, it grew no metal, but nothing else either. For 7 precursors, its temperatures of decomposition were a mean 219 K from the published ones (42% of the absolute temperature; +162 K with its sign), or 120 K (23%; +40 K) if their carbon can become graphite, against 85 K for guessing their median. Many of the published ones are only upper bounds, and one is disputed. On the old cases, which are no test of the changes, it grew the metal in 19 of the 24 that did (RPBE in 4, and rev-vdW-DF2 in 2 if every adsorbate crowds every other), and wrongly in 3 of the 11 that didn't. It was off by 78 K (16%; +58 K) in 18 lowest reported temperatures of growth, against 47 K for guessing, and by 267 K (50%; +255 K) in 8 of decomposition, or 126 K (24%; +37 K) with graphite, against 86 K. Temperatures outside 50 to 650 °C count as those ends, and without graphite 9 of the 15 precursors didn't decompose below 650 °C. Most of the processes that grew the metal burn the ligands of Ru, Rh or Ir, and none confirms the model's growth from a chloride, or of a silicide or an aluminide.", "The model also missed our pass mark on published processes for Co, Cu, Ni, Pt, W and four nitrides, with no silicide or aluminide among them. They were listed beforehand, but the model was then changed after runs on closely related cycles, and a few weren't calculated. In rev-vdW-DF2 it grew the metal in 13 of 15 that did (7 if every adsorbate crowds every other, and 4 in RPBE), though two of those were only a Cu precursor's own decomposition. The count stayed at 13 until more of nitrogen's steps were added, which made it 14, but that came after these results had been seen, so the gain is no test. It grew the metal in just 2 of 12 more that had been set aside as poorer tests. It grew a conducting nitride in 2 of 10 that did, and only from 450 °C. Of 28 that gave an oxide, another nitride or nothing, it wrongly grew the conductor in 11 (4 with that crowding), and nothing in 14. With O₂ or O₃ as the only co-reactant, all 12 processes of Co, Cu, Ni and W really gave oxides, but it gave the metal in 7. It was off by a mean 122 K (23% of the absolute temperature; +89 K with its sign) in 11 lowest reported temperatures of growth, most of all on the nitrides, against 79 K for guessing their median. In 11 temperatures of decomposition, many only bounds and none on Cu or Ni, it was off by 264 K (51%; +264 K), or 135 K (26%; +84 K) with graphite, against 66 K. Those figures count as 650 °C the 2 that didn't grow below that, and the 7 that didn't decompose (1 with graphite).", "Against the tabulated enthalpies of 26 whole reactions of 12 precursors (halides, carbonyls and RuO₄), for each molecule of precursor, the mean absolute error was 1.57 eV (47% of the mean size) in rev-vdW-DF2, 1.59 (47%) in r²SCAN+rVV10, 1.94 (57%) in optB88-vdW and 1.76 (52%) in RPBE. Every one was too far uphill in every method, so the methods' spread doesn't show this error. VASP repeated three of them in all but RPBE, and was a further 0.05 to 0.36 eV uphill (2% to 13% of the error). In rev-vdW-DF2, 93 differences between them of over 0.3 eV (5.1 on average) were 15% off, and 95% had the right sign. So rev-vdW-DF2 missed our pass mark (0.5 eV and 15%). For 3 that burn two precursors' ligands, the mean absolute error was 5.53 eV (8.9% of the mean size) in rev-vdW-DF2, 4.46 (7.1%) in r²SCAN+rVV10, 5.67 (9.1%) in optB88-vdW and 4.88 (7.8%) in RPBE. So rev-vdW-DF2 missed our pass mark (the same).", "Against 15 barriers of small molecules on Ru, Rh, Ir and NiAl, derived from measurements (three are those of functionals that match molecular beams, one of them RPBE), the mean absolute error was 0.41 eV (46% of the mean size) in rev-vdW-DF2, 0.50 (55%) in r²SCAN+rVV10, 0.35 (39%) in optB88-vdW and 0.16 (18%) in RPBE. On average rev-vdW-DF2 put the 7 from the gas 0.56 eV (77%) too low, the 5 splittings on the surface 0.29 eV (31%) too low and the 3 recombinations 0.28 eV (22%) too high. In rev-vdW-DF2, 29 differences between them of over 0.2 eV (0.87 on average) were 58% off, and 86% had the right sign. So rev-vdW-DF2 missed our pass mark (0.2 eV and 25%, with differences under 50% off and 85% right in sign). RPBE met it. Trends between faces are barely tested. No measured case had a halogen, a precursor or a large ligand, or was on Mo or a silicide.", "Against 9 binding energies of H, O and small molecules on Ru, Rh and Ir, derived from measurements, the mean absolute error was 0.33 eV (29% of the mean size) in rev-vdW-DF2, 0.49 (43%) in r²SCAN+rVV10, 0.33 (29%) in optB88-vdW and 0.29 (25%) in RPBE. In rev-vdW-DF2, all of them were too strong. RPBE's error is mostly that of NH₃ and two alkanes, which it binds too weakly or not at all. In rev-vdW-DF2, 7 differences between them of over 0.2 eV (0.61 on average) were 25% off, and 100% had the right sign. So rev-vdW-DF2 missed our pass mark (0.2 eV and 25%, with differences under 50% off and 85% right in sign). Trends between faces are barely tested. No measured case had a halogen, a precursor or a large ligand, or was on Mo or a compound."], "this_network": {"fragments": 62, "steps": {"with a saddle": 86, "with no saddle on their lowest proposed path": 2, "with an estimated top": 2}, "layers": 11}, "how_steps_are_given": "Each functional's list is the reaction energy and the barrier (electronic, in eV), and log10 of the rate constant per second at 200, 300 and 400 °C. All are for the bare face, and count from reactants that lie apart, so crowding changes them. A rate is the constant times each reactant's coverage, and a landing's is for one site at its dose's pressure. The bonds and the prefactor are rev-vdW-DF2's, and the prefactor goes with the electronic barrier at 300 °C. The lists of fastest steps rank only scissions, chosen transfers and desorption, and not additions or most other reverse steps, which may be faster.", "cycle": {"simulation": "rev-vdW-DF2's at 350 °C", "outcome": "self-limited growth", "its last cycle's balance for each Ru atom, to two figures, without traces but with side reactions, which an endless supply of gas can make huge": "Ru(dmbd)(CO)3(g) + 10 H2O(g) → Ru(s) + 0.046 dmbd(g) + 4.4 CO2(g) + 4.3 CO(g) + 15 H2(g)", "route": "One closed route along that cycle's net flows, for one unit of Ru. Others run beside it, so its net reaction needn't be the balance.", "net": {"reaction": "Ru(dmbd)(CO)3(g) + 12 H2O(g) → Ru(s) + 6 CO2(g) + 3 CO(g) + 17 H2(g)", "electronic energy, and free energy at 200, 300 and 400 °C with each gas at 1 bar, in eV": {"rev-vdW-DF2": [8.95, -1.31, -2.78, -4.29], "r²SCAN+rVV10": [10.51, 0.26, -1.22, -2.73], "optB88-vdW": [8.26, -2.0, -3.47, -4.98], "RPBE": [8.07, -2.18, -3.65, -5.17]}, "agreement": "The functionals agree on the sign at 300 °C, where they differ by up to 2.43 eV, or 87% of its mean size.", "by_other_methods": {"about": "Enthalpy at 298 K, partly from measurement. The gases and the solid's free atoms are in each method, in Gaussians, with rev-vdW-DF2's vibrations. The atoms condense by their elements' measured enthalpies of sublimation (CRC Handbook, 2000), and a compound forms from its elements in rev-vdW-DF2. It has no spin–orbit coupling, whose lowering of a heavy atom would put deposition further downhill. No rate or simulation uses it. Against the tabulated enthalpies of 12 reductions of gaseous halides and oxides by H₂, the mean absolute error was 0.46 eV (20% of the mean size) in ωB97M-V, 0.55 (23%) in ωB97M(2) and 0.35 (15%) in CCSD(T). So ωB97M-V missed our pass mark (0.5 eV and 15%). On the 26 reactions by which the slabs' methods were checked, the mean absolute error was 0.72 eV (21% of the mean size) in ωB97M-V, 0.85 (25%) in ωB97M(2) and 0.32 (9.4%) in CCSD(T). On the 3 that burn ligands, the mean absolute error was 1.68 eV (2.7% of the mean size) in ωB97M-V, 1.68 (2.7%) in ωB97M(2) and 0.32 (2.1%) in CCSD(T) (on the 1 that gave a value). No scored case had Rh or Ir.", "enthalpy_at_25_°C_eV": {"CCSD(T)": 7.37, "ωB97M-V": 6.9, "ωB97M(2)": 7.37}}}, "doses": [{"dose": "Ru(dmbd)(CO)3", "sum": "Ru(dmbd)(CO)3(g) → Ru(s) + 2 CHCC* + 3 CO(g) + 4 H2(g)", "steps": [{"step": "Ru(dmbd)(CO)3(g) → Ru(dmbd)(CO)3*", "rev-vdW-DF2": [-4.44, 0.0, 3.7, 3.7, 3.6], "r²SCAN+rVV10": [-5.17, 0.0, 3.7, 3.7, 3.6], "optB88-vdW": [-4.16, 0.0, 3.7, 3.7, 3.6], "RPBE": [-1.48, 0.0, 3.7, 3.7, 3.6]}, {"step": "Ru(dmbd)(CO)3* → Ru(dmbd)(CO)2* + CO*", "rev-vdW-DF2": [-0.62, 0.03, 12.5, 12.6, 12.6], "r²SCAN+rVV10": [-0.6, 0.03, 12.5, 12.5, 12.6], "optB88-vdW": [-0.59, 0.01, 12.7, 12.7, 12.7], "RPBE": [-0.86, 0.0, 13.0, 13.1, 13.1], "bonds_at_the_saddle": "Ru–C 2.38 Å", "log10_prefactor": 12.8}, {"step": "Ru(dmbd)(CO)2* → Ru(dmbd)(CO)* + CO*", "rev-vdW-DF2": [-0.43, 0.28, 10.3, 10.9, 11.3], "r²SCAN+rVV10": [-0.49, 0.33, 9.8, 10.4, 10.9], "optB88-vdW": [-0.35, 0.2, 11.2, 11.6, 11.9], "RPBE": [-0.24, 0.03, 12.9, 13.0, 13.1], "bonds_at_the_saddle": "Ru–C 2.33 Å", "log10_prefactor": 13.3}, {"step": "Ru(dmbd)(CO)* → Ru(dmbd)* + CO*", "rev-vdW-DF2": [0.08, 0.34, 9.4, 10.1, 10.7], "r²SCAN+rVV10": [0.16, 0.45, 8.3, 9.2, 9.9], "optB88-vdW": [-0.02, 0.17, 11.3, 11.7, 12.0], "RPBE": [-0.04, 0.13, 11.7, 12.0, 12.2], "bonds_at_the_saddle": "Ru–C 2.39 Å", "log10_prefactor": 13.2}, {"step": "Ru(dmbd)* → Ru(CH3C(CH)C(CH2)CH3)* + H*", "rev-vdW-DF2": [-0.38, 0.47, 9.0, 9.7, 10.2], "r²SCAN+rVV10": [-0.45, 0.46, 9.1, 9.7, 10.2], "optB88-vdW": [-0.21, 0.55, 8.1, 8.9, 9.5], "RPBE": [-0.28, 0.6, 7.6, 8.5, 9.2], "bonds_at_the_saddle": "C–H 1.61 Å", "log10_prefactor": 13.8}, {"step": "Ru(CH3C(CH)C(CH2)CH3)* → Ru* + CH3C(CH)C(CH2)CH3*", "rev-vdW-DF2": [-0.29, 0.36, 8.9, 9.5, 9.9], "r²SCAN+rVV10": [-0.31, 0.41, 8.3, 9.0, 9.5], "optB88-vdW": [-0.21, 0.4, 8.4, 9.1, 9.6], "RPBE": [-0.09, 0.54, 6.9, 7.9, 8.5], "bonds_at_the_saddle": "Ru–C 2.18 Å", "log10_prefactor": 12.6}, {"step": "CH3C(CH)C(CH2)CH3* → CH3C(CH)C(CH)CH3* + H*", "rev-vdW-DF2": [-0.57, 0.3, 10.6, 11.0, 11.3], "r²SCAN+rVV10": [-0.65, 0.31, 10.4, 10.9, 11.2], "optB88-vdW": [-0.48, 0.33, 10.3, 10.8, 11.1], "RPBE": [-0.52, 0.28, 10.8, 11.2, 11.5], "bonds_at_the_saddle": "C–H 1.56 Å", "log10_prefactor": 13.7}, {"step": "CH3C(CH)C(CH)CH3* → CH3C(C)C(CH)CH3* + H*", "rev-vdW-DF2": [-0.65, 0.3, 10.9, 11.3, 11.6], "r²SCAN+rVV10": [-0.7, 0.3, 10.9, 11.3, 11.7], "optB88-vdW": [-0.59, 0.32, 10.7, 11.1, 11.5], "RPBE": [-0.66, 0.29, 11.0, 11.4, 11.7], "bonds_at_the_saddle": "C–H 1.59 Å", "log10_prefactor": 14.0}, {"step": "CH3C(C)C(CH)CH3* → CH3C(C)C(C)CH3* + H*", "rev-vdW-DF2": [-0.52, 0.43, 9.8, 10.4, 10.9], "r²SCAN+rVV10": [-0.61, 0.46, 9.5, 10.2, 10.7], "optB88-vdW": [-0.46, 0.44, 9.6, 10.3, 10.8], "RPBE": [-0.47, 0.4, 10.1, 10.7, 11.1], "bonds_at_the_saddle": "C–H 1.64 Å", "log10_prefactor": 14.2}, {"step": "CH3C(C)C(C)CH3* → CH3C(C)C(C)CH2* + H*", "rev-vdW-DF2": [0.09, 0.85, 4.7, 6.0, 7.0], "r²SCAN+rVV10": [0.02, 0.86, 4.7, 6.0, 7.0], "optB88-vdW": [0.19, 0.93, 3.9, 5.4, 6.4], "RPBE": [0.35, 0.97, 3.4, 5.0, 6.1], "bonds_at_the_saddle": "C–H 1.52 Å", "log10_prefactor": 13.5}, {"step": "CH3C(C)C(C)CH2* → CH3C(C)C(C)CH* + H*", "rev-vdW-DF2": [0.01, 0.69, 7.3, 8.4, 9.1], "r²SCAN+rVV10": [-0.06, 0.69, 7.3, 8.4, 9.1], "optB88-vdW": [0.14, 0.8, 6.1, 7.4, 8.3], "RPBE": [0.12, 0.79, 6.3, 7.5, 8.4], "bonds_at_the_saddle": "C–H 1.65 Å", "log10_prefactor": 14.4}, {"step": "CH3C(C)C(C)CH* → CH2C(C)C(C)CH* + H*", "rev-vdW-DF2": [-0.25, 0.52, 8.2, 8.9, 9.4], "r²SCAN+rVV10": [-0.32, 0.52, 8.2, 8.9, 9.5], "optB88-vdW": [-0.15, 0.62, 7.1, 8.0, 8.7], "RPBE": [-0.04, 0.72, 6.1, 7.2, 8.0], "bonds_at_the_saddle": "C–H 1.53 Å", "log10_prefactor": 13.5}, {"step": "CH2C(C)C(C)CH* → CH2CC* + CHCC*", "rev-vdW-DF2": [-0.16, 0.86, 5.0, 6.5, 7.6], "r²SCAN+rVV10": [-0.31, 0.87, 4.9, 6.4, 7.5], "optB88-vdW": [-0.21, 0.84, 5.1, 6.7, 7.7], "RPBE": [-0.28, 0.86, 5.0, 6.5, 7.6], "bonds_at_the_saddle": "C–C 2.05 Å", "log10_prefactor": 14.1}, {"step": "CH2CC* → CHCC* + H*", "rev-vdW-DF2": [-0.24, 0.49, 9.4, 10.1, 10.6], "r²SCAN+rVV10": [-0.31, 0.49, 9.4, 10.1, 10.6], "optB88-vdW": [-0.12, 0.59, 8.3, 9.2, 9.8], "RPBE": [-0.1, 0.61, 8.2, 9.1, 9.7], "bonds_at_the_saddle": "C–H 1.56 Å", "log10_prefactor": 14.4}, {"step": "CO* → CO(g)", "times": "3", "rev-vdW-DF2": [2.19, 2.19, -6.9, -2.9, -0.2], "r²SCAN+rVV10": [2.37, 2.37, -8.8, -4.5, -1.5], "optB88-vdW": [2.07, 2.07, -5.6, -1.8, 0.7], "RPBE": [1.63, 1.63, -0.9, 2.0, 4.0], "log10_prefactor": 16.3}, {"step": "2 H* → H2*, with no saddle by assumption", "times": "4", "note": "Many starts of H2* fell apart as they relaxed on the learned potential PET-MAD, so the simulation lets it split and rejoin with no saddle, beside any path that has one. DFT didn't test that.", "reaction_energy_eV": {"rev-vdW-DF2": 0.81, "r²SCAN+rVV10": 0.92, "optB88-vdW": 0.74, "RPBE": 0.74}}, {"step": "H2* → H2(g)", "times": "4", "rev-vdW-DF2": [0.53, 0.53, 9.0, 9.9, 10.5], "r²SCAN+rVV10": [0.68, 0.68, 7.4, 8.6, 9.4], "optB88-vdW": [0.47, 0.47, 9.6, 10.4, 10.9], "RPBE": [0.32, 0.32, 11.3, 11.8, 12.1], "log10_prefactor": 14.6}, {"step": "Ru* → Ru(s)", "reaction_energy_eV": {"rev-vdW-DF2": -0.82, "r²SCAN+rVV10": -0.86, "optB88-vdW": -0.75, "RPBE": -0.7}}]}, {"dose": "H2O", "sum": "2 CHCC* + 12 H2O(g) → 6 CO2(g) + 13 H2(g)", "steps": [{"step": "CHCC* → CHC* + C*", "times": "2", "rev-vdW-DF2": [-0.85, 0.91, 3.7, 5.3, 6.5], "r²SCAN+rVV10": [-0.99, 0.87, 4.2, 5.7, 6.8], "optB88-vdW": [-0.73, 1.04, 2.4, 4.3, 5.6], "RPBE": [-0.79, 0.96, 3.2, 4.9, 6.1], "bonds_at_the_saddle": "C–C 1.82 Å", "log10_prefactor": 13.4}, {"step": "H2O(g) → H2O*", "times": "12", "rev-vdW-DF2": [-0.65, 0.0, 5.3, 5.2, 5.2], "r²SCAN+rVV10": [-0.78, 0.0, 5.3, 5.2, 5.2], "optB88-vdW": [-0.66, 0.0, 5.3, 5.2, 5.2], "RPBE": [-0.26, 0.0, 5.3, 5.2, 5.1]}, {"step": "CHC* → C2* + H*", "times": "2", "rev-vdW-DF2": [0.4, 1.44, -0.4, 2.0, 3.7], "r²SCAN+rVV10": [0.31, 1.44, -0.4, 2.0, 3.7], "optB88-vdW": [0.47, 1.51, -1.2, 1.3, 3.1], "RPBE": [0.49, 1.49, -1.0, 1.5, 3.3], "bonds_at_the_saddle": "C–H 1.46 Å", "log10_prefactor": 14.6}, {"step": "2 H* → H2*, with no saddle by assumption", "times": "13", "values": "as above"}, {"step": "H2* → H2(g)", "times": "13", "values": "as above"}, {"step": "CCO* → CO* + C*", "times": "2", "rev-vdW-DF2": [-0.98, 0.49, 8.1, 8.9, 9.5], "r²SCAN+rVV10": [-1.14, 0.44, 8.6, 9.3, 9.8], "optB88-vdW": [-0.84, 0.61, 6.8, 7.8, 8.6], "RPBE": [-0.78, 0.59, 7.0, 8.0, 8.7], "bonds_at_the_saddle": "C–C 1.67 Å", "log10_prefactor": 13.2}, {"step": "CO2* → CO2(g)", "times": "6", "rev-vdW-DF2": [0.86, 0.86, 7.4, 9.0, 10.1], "r²SCAN+rVV10": [1.14, 1.14, 4.4, 6.5, 8.0], "optB88-vdW": [0.79, 0.79, 8.1, 9.6, 10.6], "RPBE": [-0.15, 0.0, 13.0, 13.1, 13.1], "log10_prefactor": 16.5}, {"step": "C2* + O* → CCO*", "times": "2", "rev-vdW-DF2": [0.18, 1.66, -4.6, -1.5, 0.6], "r²SCAN+rVV10": [0.36, 1.82, -6.3, -2.9, -0.6], "optB88-vdW": [0.07, 1.6, -3.9, -1.0, 1.1], "RPBE": [-0.18, 1.67, -4.7, -1.6, 0.6], "bonds_at_the_saddle": "C–O 1.85 Å", "log10_prefactor": 13.1}, {"step": "H2O* + O* → 2 OH*", "times": "12", "rev-vdW-DF2": [-0.23, 0.38, 8.0, 8.6, 9.0], "r²SCAN+rVV10": [-0.36, 0.35, 8.3, 8.8, 9.2], "optB88-vdW": [-0.21, 0.35, 8.3, 8.8, 9.2], "RPBE": [0.07, 0.53, 6.4, 7.3, 7.9], "bonds_at_the_saddle": "O–H 1.05 Å, H–O 1.48 Å", "log10_prefactor": 11.9}, {"step": "OH* → H* + O*", "times": "24", "rev-vdW-DF2": [-0.59, 0.73, 6.9, 7.9, 8.7], "r²SCAN+rVV10": [-0.61, 0.83, 5.9, 7.1, 8.0], "optB88-vdW": [-0.55, 0.77, 6.4, 7.6, 8.4], "RPBE": [-0.6, 0.74, 6.8, 7.8, 8.6], "bonds_at_the_saddle": "O–H 1.35 Å", "log10_prefactor": 14.4}, {"step": "C* + O* → CO*", "times": "4", "rev-vdW-DF2": [0.78, 2.29, -10.9, -6.7, -3.7], "r²SCAN+rVV10": [0.95, 2.45, -12.6, -8.1, -4.9], "optB88-vdW": [0.69, 2.28, -10.8, -6.6, -3.6], "RPBE": [0.52, 2.25, -10.5, -6.4, -3.4], "bonds_at_the_saddle": "C–O 1.76 Å", "log10_prefactor": 13.4}, {"step": "CO* + O* → CO2*", "times": "6", "rev-vdW-DF2": [1.28, 1.52, -3.3, -0.5, 1.5], "r²SCAN+rVV10": [1.24, 1.58, -4.0, -1.0, 1.0], "optB88-vdW": [1.27, 1.46, -2.7, 0.1, 2.0], "RPBE": [1.4, 1.51, -3.2, -0.4, 1.6], "bonds_at_the_saddle": "C–O 1.68 Å", "log10_prefactor": 12.9}]}]}, "competing_reactions": {"fastest_steps_of_each_reactant_and_ligand": {"Ru(dmbd)(CO)3*": [{"step": "Ru(dmbd)(CO)3* → Ru(dmbd)(CO)2* + CO*", "values": "as above"}, {"step": "Ru(dmbd)(CO)3* → Ru(CH3C(CH)C(CH2)CH3)(CO)3* + H*", "rev-vdW-DF2": [-0.53, 0.3, 11.3, 11.6, 11.9], "r²SCAN+rVV10": [-0.51, 0.32, 11.1, 11.5, 11.8], "optB88-vdW": [-0.48, 0.36, 10.7, 11.1, 11.5], "RPBE": [-0.52, 0.31, 11.2, 11.6, 11.9], "bonds_at_the_saddle": "C–H 1.55 Å", "log10_prefactor": 14.3}, {"step": "Ru(dmbd)(CO)3* → Ru(CO)3* + dmbd*", "note": "Its top isn't a converged saddle, but is held where a learned potential's was.", "rev-vdW-DF2": [-0.37, 0.6, 8.5, 9.6, 10.4], "r²SCAN+rVV10": [-0.34, 0.65, 8.0, 9.2, 10.0], "optB88-vdW": [-0.35, 0.55, 9.1, 10.1, 10.8], "RPBE": [-0.43, 0.56, 9.0, 10.0, 10.7], "log10_prefactor": 14.9}, {"step": "Ru(dmbd)(CO)3* → Ru(dmbd)(CO)3(g)", "rev-vdW-DF2": [4.44, 4.44, -27.5, -19.1, -13.3], "r²SCAN+rVV10": [5.17, 5.17, -35.3, -25.5, -18.7], "optB88-vdW": [4.16, 4.16, -24.6, -16.7, -11.2], "RPBE": [1.48, 1.48, 4.0, 6.9, 8.9], "log10_prefactor": 19.9}], "H2O*": [{"step": "H2O* → H2O(g)", "rev-vdW-DF2": [0.65, 0.65, 8.6, 9.6, 10.3], "r²SCAN+rVV10": [0.78, 0.78, 7.3, 8.5, 9.4], "optB88-vdW": [0.66, 0.66, 8.5, 9.6, 10.2], "RPBE": [0.26, 0.26, 12.8, 13.1, 13.1], "log10_prefactor": 15.4}, {"step": "H2O* + O* → 2 OH*", "values": "as above"}, {"step": "H2O* → OH* + H*", "rev-vdW-DF2": [-0.82, 0.63, 7.2, 8.0, 8.6], "r²SCAN+rVV10": [-0.97, 0.66, 6.9, 7.8, 8.4], "optB88-vdW": [-0.76, 0.68, 6.7, 7.6, 8.3], "RPBE": [-0.52, 0.87, 4.7, 5.9, 6.8], "bonds_at_the_saddle": "O–H 1.27 Å", "log10_prefactor": 13.6}], "dmbd*": [{"step": "dmbd* → CH3C(CH)C(CH2)CH3* + H*", "rev-vdW-DF2": [-0.45, 0.31, 11.8, 12.0, 12.2], "r²SCAN+rVV10": [-0.56, 0.27, 12.2, 12.4, 12.5], "optB88-vdW": [-0.27, 0.48, 9.9, 10.5, 11.0], "RPBE": [-0.24, 0.53, 9.4, 10.1, 10.6], "bonds_at_the_saddle": "C–H 1.57 Å", "log10_prefactor": 14.7}, {"step": "dmbd* → dmbd(g)", "rev-vdW-DF2": [2.74, 2.74, -10.8, -5.7, -2.1], "r²SCAN+rVV10": [3.13, 3.13, -14.9, -9.1, -5.0], "optB88-vdW": [2.61, 2.61, -9.3, -4.4, -1.1], "RPBE": [1.04, 1.04, 7.4, 9.3, 10.6], "log10_prefactor": 18.5}], "CO*": [{"step": "CO* → C* + O*", "rev-vdW-DF2": [-0.78, 1.51, -3.3, -0.5, 1.4], "r²SCAN+rVV10": [-0.95, 1.5, -3.2, -0.5, 1.4], "optB88-vdW": [-0.69, 1.59, -4.1, -1.3, 0.8], "RPBE": [-0.52, 1.73, -5.6, -2.5, -0.3], "bonds_at_the_saddle": "C–O 1.76 Å", "log10_prefactor": 12.7}, {"step": "CO* → CO(g)", "values": "as above"}]}, "the_precursor_alone": {"about": "One dose and purge of the precursor on the clean face at 400 °C, in rev-vdW-DF2's simulation.", "gases_given_off_less_taken_up_per_nm2": {"H2(g)": 11, "CO(g)": 8.2, "Ru(dmbd)(CO)3(g)": -2.7, "dmbd(g)": 0.11}, "left_on_each_nm2": {"CHCC*": 5.0, "C2*": 0.31}, "one_of_its_routes": "Ru(dmbd)(CO)3(g) → Ru(s) + 2 CHCC* + 3 CO(g) + 4 H2(g)", "steps": [{"step": "Ru(dmbd)(CO)3(g) → Ru(dmbd)(CO)3*", "values": "as above"}, {"step": "Ru(dmbd)(CO)3* → Ru(CH3C(CH)C(CH2)CH3)(CO)3* + H*", "values": "as above"}, {"step": "Ru(CH3C(CH)C(CH2)CH3)(CO)3* → Ru(CO)3* + CH3C(CH)C(CH2)CH3*", "rev-vdW-DF2": [-0.28, 0.26, 9.6, 9.9, 10.2], "r²SCAN+rVV10": [-0.39, 0.19, 10.3, 10.5, 10.7], "optB88-vdW": [-0.14, 0.3, 9.0, 9.5, 9.8], "RPBE": [-0.14, 0.3, 9.1, 9.5, 9.9], "bonds_at_the_saddle": "Ru–C 2.91 Å", "log10_prefactor": 12.2}, {"step": "CH3C(CH)C(CH2)CH3* → CH3C(CH)C(CH)CH3* + H*", "values": "as above"}, {"step": "CH3C(CH)C(CH)CH3* → CH3C(C)C(CH)CH3* + H*", "values": "as above"}, {"step": "CH3C(C)C(CH)CH3* → CH3C(C)C(C)CH3* + H*", "values": "as above"}, {"step": "CH3C(C)C(C)CH3* → CH3C(C)C(C)CH2* + H*", "values": "as above"}, {"step": "CH3C(C)C(C)CH2* → CH3C(C)C(C)CH* + H*", "values": "as above"}, {"step": "CH3C(C)C(C)CH* → CH2C(C)C(C)CH* + H*", "values": "as above"}, {"step": "CH2C(C)C(C)CH* → CH2CC* + CHCC*", "values": "as above"}, {"step": "Ru(CO)3* → Ru(CO)2* + CO*", "rev-vdW-DF2": [-0.7, 0.04, 12.7, 12.8, 12.9], "r²SCAN+rVV10": [-0.81, 0.02, 13.0, 13.1, 13.1], "optB88-vdW": [-0.61, 0.0, 13.0, 13.1, 13.1], "RPBE": [-0.59, 0.0, 13.0, 13.1, 13.1], "bonds_at_the_saddle": "Ru–C 2.80 Å", "log10_prefactor": 13.2}, {"step": "Ru(CO)2* → Ru(CO)* + CO*", "rev-vdW-DF2": [-0.04, 0.39, 9.2, 9.9, 10.4], "r²SCAN+rVV10": [0.04, 0.43, 8.7, 9.5, 10.1], "optB88-vdW": [-0.06, 0.31, 9.9, 10.5, 11.0], "RPBE": [-0.16, 0.25, 10.6, 11.1, 11.4], "bonds_at_the_saddle": "Ru–C 3.05 Å", "log10_prefactor": 13.3}, {"step": "CH2CC* → CHCC* + H*", "values": "as above"}, {"step": "Ru(CO)* → Ru* + CO*", "rev-vdW-DF2": [-0.08, 0.18, 10.7, 11.1, 11.4], "r²SCAN+rVV10": [-0.01, 0.2, 10.5, 10.9, 11.2], "optB88-vdW": [-0.09, 0.08, 11.8, 12.0, 12.1], "RPBE": [-0.09, 0.04, 12.2, 12.3, 12.4], "bonds_at_the_saddle": "Ru–C 2.91 Å", "log10_prefactor": 12.7}, {"step": "CO* → CO(g)", "times": "3", "values": "as above"}, {"step": "2 H* → H2*, with no saddle by assumption", "times": "4", "values": "as above"}, {"step": "H2* → H2(g)", "times": "4", "values": "as above"}, {"step": "Ru* → Ru(s)", "values": "as above"}]}, "by_thermodynamics": {"about": "Each reactant's most favourable overall reaction by itself or with the film, whatever its rate, among the calculated solids and this network's gases, by rev-vdW-DF2's free energy at 300 °C.", "Ru(dmbd)(CO)3": {"reaction": "Ru(dmbd)(CO)3(g) → Ru(s) + 5 C(s) + 3/2 CO2(g) + 5/2 CH4(g)", "electronic energy, and free energy at 200, 300 and 400 °C with each gas at 1 bar, in eV": {"rev-vdW-DF2": [-3.3, -4.96, -5.27, -5.58], "r²SCAN+rVV10": [-3.36, -5.02, -5.33, -5.63], "optB88-vdW": [-3.24, -4.9, -5.21, -5.51], "RPBE": [-2.76, -4.42, -4.73, -5.03]}, "agreement": "The functionals agree on the sign at 300 °C, where they differ by up to 0.60 eV, or 12% of its mean size."}, "H2O": "none"}, "decomposition_in_the_gas": {"method": "Single points in Gaussian bases in our DFT code, on PBE0-D3(BJ) structures, for the single steps that a search with the learned potential OrbMol-v2 found likeliest. Saddles have transition-state theory's rates, and bonds that break without one a ceiling, from rejoining at every collision. The rates are for 10 Pa of the vapour in 100 Pa of N2, and are forward ones alone, so less is lost where the products rejoin. Surfaces, chains and routes of several steps aren't counted, and can be far faster. Against 5 measured rates of silanes' and aluminium alkyls' eliminations at high pressure, the rates were off by a mean factor of 18.1 in ωB97M-V, 19.8 in PBE0-D3(BJ) and 86.0 in r²SCAN-D4. As free-energy barriers, in ωB97M-V, 8 differences between them of over 0.2 eV (0.68 on average) were 29% off, and 100% had the right sign. So ωB97M-V missed our pass mark (tenfold, with differences under 50% off and 85% right in sign). No transition metal's rate was checked, nor the slowing at low pressure. These rates aren't in the simulation.", "Ru(dmbd)(CO)3": {"fastest_at_400_°C": "Ru(dmbd)(CO)3 → Ru(dmbd)(CO)2 + CO", "log10 of a ceiling on the calculated channels' forward rate per second at 200, 300 and 400 °C": {"ωB97M-V": [0.7, 3.8, 5.8], "PBE0-D3(BJ)": [-1.4, 2.1, 4.5], "r²SCAN-D4": [-1.9, 1.7, 4.2], "ωB97M(2)": [-1.0, 2.4, 4.8], "CCSD(T)": [0.2, 3.4, 5.5]}}, "H2O": {"fastest_at_400_°C": "H2O → OH + H", "log10 of a ceiling on the calculated channels' forward rate per second at 200, 300 and 400 °C": {"ωB97M-V": [-45.4, -36.0, -29.4], "PBE0-D3(BJ)": [-44.1, -35.0, -28.5], "r²SCAN-D4": [-44.1, -34.9, -28.5], "ωB97M(2)": [-45.7, -36.3, -29.6], "CCSD(T)": [-45.7, -36.3, -29.6]}}}}, "simulated_growth": {"about": "Simulated every 25 °C. Growth is the metal's atoms a nm² in the last cycle, and counts from 0.15. It's unlimited, as in chemical vapour deposition, if it's over 30 or if a dose of the precursor by itself still deposits over a quarter as much after 200 to 1,900 s of it, on the shared steps, which lack any traps or routes that this cycle's add. That deposit may then still be changing, by tenfold or more. What one reactant deposits otherwise is named at about that share, and etching is a net loss of the metal. Such rates assume an endless supply of gas. Self-limited growth needn't be saturated, since the cycle may clear the residues that stop a reactant by itself. A window is where growth is self-limited, the metal's share of the deposit is within 9 at.% of the film's, the precursor doesn't go on depositing with its residues, and no foreign solid is named. One is named only if it's favoured at the end of every dose (in unlimited growth, of the precursor's), among the elements and the incomplete set of compounds, nearly all binary, that were calculated. The face also has to hold over one atom a nm² of each of its foreign elements, even if only in whole ligands, so a solid may be favoured within a window too. Of several, the one that gains most for each of its atoms is named, though another may be more stable. All four functionals put every checked deposition from a halide, a carbonyl or RuO4 too far uphill, by about half of its enthalpy's mean size, so a lack of growth, or etching, may be false even where they agree.", "doubt": "As the precursor lands, a ligand already lets go of much of its hold on the metal, so its binding includes that, and its first barriers aren't those of the whole molecule. Whether a search finds such a form is partly chance, and can make similar precursors' binding differ by over 2 eV. The precursor's carbon has no sink in the model's main runs, so any that stays shuts the face, and limits the growth by assumption. A lack of deposition by the precursor alone, or a window's upper end, is therefore no sign that it's stable. In the other limit, if its carbon can also become graphite with no barrier, which may be too easy, the precursor alone first goes on depositing at 275 °C in rev-vdW-DF2. Only bare C atoms and chains become graphite, so any other fragments can jam the face, and delay that by over 100 K. Whether rev-vdW-DF2 has a window rests on which adsorbates are assumed to crowd each other.", "rev-vdW-DF2": {"outcomes": {"50 to 200 °C": "no growth of Ru, with solid C favoured", "225 to 250 °C": "self-limited growth, with solid C favoured", "275 to 650 °C": "self-limited growth"}, "°C": [100, 150, 200, 250, 300, 350, 400], "Ru in a cycle": [0, 0, 0, 1.5, 2.8, 3.5, 4.1], "Ru from the precursor alone, with no sink for its carbon": [0, 0, 0, 0, 0, 0, 0], "Ru from the precursor alone, if its residues can form solids, and its carbon graphite, with no barrier": [0, 0, 0, 0.0083, 2.7, 3.6, 15], "C left in broken ligands by its first dose": [10, 16, 16, 16, 16, 16, 16], "at_200_°C_where_the_cycles_give_no_growth": {"left_on_each_nm2": {"O*": 11, "CHCC*": 5.3}, "most_limiting_step": "CHCC* → CHC* + C*, in the dose and purge of H2O. Its barrier on the bare face is 0.91 eV. Made ten times faster both ways, it raises the growth a few cycles later from 0.00029 to 0.003, the most of 2 tried that pile up no residue. Over the last 20 of 200 more cycles the mean growth is 0.0032 with that haste, and 0.00029 without."}}, "r²SCAN+rVV10": {"outcomes": {"50 to 225 °C": "no growth of Ru, with solid C favoured", "250 °C": "self-limited growth, with solid C favoured", "275 to 650 °C": "self-limited growth"}, "°C": [100, 150, 200, 250, 300, 350, 400], "Ru in a cycle": [0, 0, 0, 0.94, 2.5, 3.1, 3.8], "Ru from the precursor alone, with no sink for its carbon": [0.0064, 0, 0, 0, 0, 0, 0], "Ru from the precursor alone, if its residues can form solids, and its carbon graphite, with no barrier": [0.0064, 0, 0, 0, 2.7, 3.0, 7.4], "C left in broken ligands by its first dose": [9.1, 13, 16, 16, 16, 16, 16], "at_225_°C_where_the_cycles_give_no_growth": {"left_on_each_nm2": {"O*": 11, "CHCC*": 5.3, "H*": 0.13}}}, "optB88-vdW": {"outcomes": {"50 to 225 °C": "no growth of Ru, with solid C favoured", "250 to 650 °C": "self-limited growth"}, "°C": [100, 150, 200, 250, 300, 350, 400], "Ru in a cycle": [0, 0, 0, 2.3, 2.8, 3.2, 4.8], "Ru from the precursor alone, with no sink for its carbon": [0, 0, 0, 0, 0, 0, 0], "Ru from the precursor alone, if its residues can form solids, and its carbon graphite, with no barrier": [0, 0, 0, 0, 2.8, 3.0, 6.7], "C left in broken ligands by its first dose": [9.3, 16, 16, 16, 16, 16, 16], "at_225_°C_where_the_cycles_give_no_growth": {"left_on_each_nm2": {"O*": 11, "CHCC*": 5.3}, "most_limiting_step": "CHCC* → CHC* + C*, in the dose and purge of H2O. Its barrier on the bare face is 1.04 eV. Made ten times faster both ways, it raises the growth a few cycles later from 0.00062 to 0.0074, the most of 3 tried that pile up no residue. Over the last 20 of 200 more cycles the mean growth is 0.0074 with that haste, and 0.00062 without."}}, "RPBE": {"outcomes": {"50 to 300 °C": "no growth of Ru, with solid C favoured", "325 °C": "no growth of Ru", "350 to 650 °C": "self-limited growth"}, "°C": [100, 150, 200, 250, 300, 350, 400], "Ru in a cycle": [0, 0, 0, 0.043, 0.095, 0.23, 0.51], "Ru from the precursor alone, with no sink for its carbon": [0, 0, 0, 0, 0, 0, 0], "Ru from the precursor alone, if its residues can form solids, and its carbon graphite, with no barrier": [0, 0, 0.49, 5.5, 170, 100, 30], "C left in broken ligands by its first dose": [12, 16, 16, 14, 11, 6.5, 4.5], "at_325_°C_where_the_cycles_give_no_growth": {"left_on_each_nm2": {"O*": 5.9, "C*": 4.1}, "most_limiting_step": "H2O* + O* → 2 OH*, in the dose and purge of H2O. Its barrier on the bare face is 0.53 eV. Made ten times faster both ways, it raises the growth a few cycles later from 0.15 to 0.55, the most of 25 tried that pile up no residue. Over the last 20 of 200 more cycles the mean growth is 0.55 with that haste, and 0.15 without."}}, "rev-vdW-DF2, if every adsorbate crowds every other": {"50 to 625 °C": "no growth of Ru, with solid C favoured", "650 °C": "self-limited growth, with solid C favoured"}}, "one_simulated_cycle": {"about": "Cycle 3 of rev-vdW-DF2's simulation at 350 °C, on each nm². Only the largest amounts are given.", "doses": [{"dose": "Ru(dmbd)(CO)3", "gases_given_off_less_taken_up": {"H2(g)": 15, "CO(g)": 14, "Ru(dmbd)(CO)3(g)": -3.5, "CO2(g)": 3.1, "dmbd(g)": 0.16, "H2O(g)": 0.065}, "left_after_its_purge": {"CHCC*": 4.0, "C*": 1.2, "O*": 0.96}}, {"dose": "H2O", "gases_given_off_less_taken_up": {"H2(g)": 38, "H2O(g)": -36, "CO2(g)": 12, "CO(g)": 1.1}, "left_after_its_purge": {"O*": 11}}]}, "simulated_window_up_to_400_°C": {"rev-vdW-DF2": "275 to 400 °C", "r²SCAN+rVV10": "275 to 400 °C", "optB88-vdW": "250 to 400 °C", "RPBE": "350 to 400 °C", "agreement": "All have one, and share 350 to 400 °C.", "rev-vdW-DF2, if every adsorbate crowds every other": "none", "what the precursor's own deposition leaves of each window if its carbon can also become graphite with no barrier": {"rev-vdW-DF2": "none", "r²SCAN+rVV10": "none", "optB88-vdW": "250 to 275 °C", "RPBE": "none"}, "caveat": "Within rev-vdW-DF2's window, a long dose of the precursor by itself favours solid C. It might go on decomposing on that solid, which the model can't show, so a real window may end far lower.", "solids_within_a_cycle": "At 350 °C rev-vdW-DF2 favours solid C after Ru(dmbd)(CO)3, by 0.75 eV an atom; and RuO2 after H2O, by 0.14 eV an atom. The model keeps such atoms on top, for another dose to remove, so a real film may be less pure, or that solid.", "self-limited growth, without the window's other conditions": {"rev-vdW-DF2": "225 to 400 °C", "r²SCAN+rVV10": "250 to 400 °C", "optB88-vdW": "250 to 400 °C", "RPBE": "350 to 400 °C"}}}